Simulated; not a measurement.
{"formula": "C7H12ClCuN5O6", "space_group": "P-1", "property": "band gap", "method": {"name": "HSE06, without phonons or spin–orbit coupling", "program": "dft", "known_error": "In our tests on nine magnetic oxides of copper, HSE06's gap was always wider than the measured one, by 1.4 eV on average."}, "notes": ["Excitations within a partly filled d shell can absorb light far below this gap.", "Coordinates of k are in the reciprocal axes of the conventional cell.", "The remaining notes are on the crystal's structure and ground state.", "r²SCAN binds monovalent Cu in oxides too weakly against divalent Cu and the metal, by about 0.1 eV for each Cu atom in our test against measurement. So it makes Cu₂O unstable against CuO and Cu, though the real one is stable. r²SCAN binds monovalent Cu in halides too weakly against divalent Cu and the metal, by 0.3 to 0.5 eV for each Cu atom in our tests against measurement. So it makes the real CuCl, CuBr and CuI unstable, and halides with less Cu too stable.", "r²SCAN+rVV10 can choose the wrong magnetic order, or give one to a crystal that really has none."], "caution": "The crystal's structure or ground state is in some doubt; see the notes after the results.", "values": {"band_gap_eV": 3.24, "gap_type": "direct", "valence_top_at": "zone-boundary point k = (0.5, −0.5, 0)", "conduction_bottom_at": "zone-boundary point k = (0.5, −0.5, 0)", "least_direct_gap_eV": 3.24, "sizes_of_the_largest_moments_within_atomic_spheres_μB": {"Cu": 0.71}}, "structure": {"cell": {"a": 6.747, "b": 9.129, "c": 11.068, "alpha": 107.41, "beta": 103.68, "gamma": 102.75}, "sites": [["Cu", "2i", 0.2031, 0.1609, 0.231], ["C", "2i", 0.0311, 0.1834, 0.9339], ["C", "2i", 0.0283, 0.687, 0.4408], ["C", "2i", 0.0749, 0.2463, 0.4657], ["C", "2i", 0.1769, 0.345, 0.9466], ["C", "2i", 0.2189, 0.2888, 0.728], ["C", "2i", 0.2567, 0.1935, 0.5107], ["C", "2i", 0.5047, 0.1673, 0.6993], ["O", "2i", -0.0033, 0.938, 0.1672], ["O", "2i", 0.0495, 0.815, 0.9742], ["O", "2i", 0.1313, 0.7269, 0.7137], ["O", "2i", 0.3503, 0.133, 0.4362], ["O", "2i", 0.3736, 0.0727, 0.1222], ["O", "2i", 0.3813, 0.7059, 0.9445], ["N", "2i", 0.024, 0.2346, 0.3378], ["N", "2i", 0.0475, 0.3318, 0.6876], ["N", "2i", 0.1953, 0.639, 0.4781], ["N", "2i", 0.3038, 0.3228, 0.8586], ["N", "2i", 0.3194, 0.214, 0.6451], ["H", "2i", 0.0757, 0.4173, 0.9225], ["H", "2i", 0.2604, 0.6546, 0.5752], ["H", "2i", 0.2589, 0.5855, 0.4088], ["H", "2i", 0.2823, 0.4079, 0.0501], ["H", "2i", 0.2419, 0.7252, 0.9333], ["H", "2i", 0.2644, -0.0192, 0.0445], ["H", "2i", 0.3651, 0.6244, 0.86], ["H", "2i", 0.4342, 0.2909, 0.8945], ["H", "2i", 0.3603, 0.7248, 0.2337], ["H", "2i", 0.4611, 0.1467, 0.0917], ["H", "2i", 0.463, 0.0878, 0.7522], ["H", "2i", 0.4499, 0.8973, 0.3837], ["Cl", "2i", 0.4278, 0.4193, 0.2977]], "relaxed_in": "r²SCAN+rVV10", "starting_structure": "a measured one from the Crystallography Open Database"}, "ground_state": {"method": "r²SCAN+rVV10", "program": "dft", "energy_above_hull_meV_per_atom": 198, "band_gap_eV": 1.48, "magnetic_order": "ferromagnetic", "kind_of_order_is_decided_in_this_method": false}, "notes_on_the_results": {"notes": ["Both edges belong to the majority spin.", "The remaining notes are on the crystal's structure and ground state.", "The magnetic order is undecided, since the lowest states are too close to rank with confidence."]}, "run_times": {"this_property": ["HSE06 single point with band energies (64 atoms, 12 k-points, bands at 7 k-points, spin-polarised): 2.1 min on 32 vCPUs (Intel Xeon)."]}}